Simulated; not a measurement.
{"formula": "BaZrF6", "space_group": "P2_1/c", "property": "Seebeck coefficient against doping and temperature", "of": {"carriers": "holes"}, "method": {"name": "Boltzmann equation at a constant relaxation time, on r²SCAN's bands with spin–orbit coupling", "program": "The DFT code and BoltzTraP2 26.3.1", "known_error": "In our only tests with gaps over 1 eV in r²SCAN, on three oxides and TiCoSb, whose gaps reach 2.2 eV, it fell short of all 14 measured coefficients, typically by a third. Our checks add no k-points between the lines that a note describes, so a value can occasionally be off by several times what they show, above all where many bands cross near an edge, as in a supercell."}, "notes": ["Each mass is that of one parabolic band with as many holes and the same conductivity or Seebeck coefficient.", "The values without an axis are for grains of all orientations side by side. In so low a symmetry the axes are the conductivity's principal ones, which are found anew at each doping and temperature.", "While one sign of carrier conducts, the coefficient depends on how the relaxation time changes with energy, and not on its length. The second set of values has scattering in proportion to the density of states, which in doped crystals missed measurements by more, nearly always falling short, and sometimes had the wrong sign.", "Doping only moves the Fermi level in the static crystal's bands, which is crude at 10²¹ per cm³. Phonon drag and polarons are left out, and whether the crystal can be so doped or so heated isn't calculated.", "The remaining notes are on the crystal's structure and ground state.", "The gap of a halide in r²SCAN is typically 25 to 35% too narrow, by our tests."], "caution": "Some of these results are doubtful; see the notes after them.", "values": {"net_doping_per_cm3": [1e+18, 1e+19, 1e+20, 1e+21], "seebeck_coefficient_microvolt_per_K": {"300 K": [769, 570, 373, 183], "600 K": [836, 638, 439, 242], "900 K": [875, 677, 478, 280]}, "seebeck_coefficient_with_scattering_by_density_of_states_microvolt_per_K": {"300 K": [678, 480, 284, 109], "600 K": [785, 586, 388, 195], "900 K": [837, 638, 440, 244]}, "seebeck_coefficient_by_axis_microvolt_per_K": {"best conducting": {"300 K": [792, 593, 395, 196], "600 K": [null, null, null, null], "900 K": [null, null, null, null]}, "second": {"300 K": [729, 531, 334, 150], "600 K": [829, 630, 432, 239], "900 K": [876, 678, 479, 283]}, "third": {"300 K": [787, 589, 392, 198], "600 K": [849, 651, 452, 254], "900 K": [890, 692, 493, 296]}}, "conductivity_over_relaxation_time_1e18_per_ohm_m_s": {"300 K": [0.0023, 0.023, 0.22, 1.9], "600 K": [0.0012, 0.012, 0.12, 1.1], "900 K": [0.00078, 0.0078, 0.078, 0.74]}, "conductivity_over_relaxation_time_by_axis_1e18_per_ohm_m_s": {"best conducting": {"300 K": [0.0033, 0.033, 0.32, 3.0], "600 K": [null, null, null, null], "900 K": [null, null, null, null]}, "second": {"300 K": [0.0024, 0.024, 0.23, 1.7], "600 K": [0.0011, 0.011, 0.1, 0.95], "900 K": [0.00069, 0.0069, 0.068, 0.65]}, "third": {"300 K": [0.0011, 0.011, 0.11, 1.0], "600 K": [0.00067, 0.0067, 0.066, 0.63], "900 K": [0.00047, 0.0047, 0.047, 0.45]}}, "fermi_level_below_the_valence_band_top_eV": {"300 K": [-0.17, -0.11, -0.05, 0.01], "600 K": [-0.41, -0.29, -0.17, -0.05], "900 K": [-0.67, -0.49, -0.31, -0.13]}, "conductivity_mass_in_electron_masses": {"300 K": [12, 12, 13, 15], "600 K": [24, 24, 24, 26], "900 K": [36, 36, 36, 38]}, "seebeck_mass_in_electron_masses": {"300 K": [8.4, 8.4, 8.4, 8.3], "600 K": [7.1, 7.1, 7.1, 6.8], "900 K": [6.4, 6.4, 6.4, 6.2]}, "highest_power_factor_over_relaxation_time_1e10_W_per_m_K2_s": {"300 K": 6.4, "600 K": 6.4, "900 K": 5.8}, "doping_at_that_power_factor_per_cm3": {"300 K": 1e+21, "600 K": 1e+21, "900 K": 1e+21}, "seebeck_coefficient_at_that_power_factor_microvolt_per_K": {"300 K": 186, "600 K": 242, "900 K": 280}, "gap_of_these_bands_eV": 7.26}, "structure": {"cell": {"a": 6.527, "b": 9.502, "c": 9.199, "beta": 127.25}, "sites": [["Ba", "4e", 0.0892, 0.181, 0.3618], ["Zr", "4e", 0.3802, 0.5362, 0.6355], ["F", "4e", 0.0485, 0.0316, 0.8855], ["F", "4e", 0.1803, 0.719, 0.5302], ["F", "4e", 0.228, 0.04, 0.6777], ["F", "4e", 0.3371, 0.1551, 0.2106], ["F", "4e", 0.426, 0.6041, 0.8595], ["F", "4e", 0.483, 0.6234, 0.4707]], "relaxed_in": "r²SCAN", "starting_structure": "a measured one from the Crystallography Open Database"}, "ground_state": {"method": "r²SCAN", "program": "dft", "energy_above_hull_meV_per_atom": 0, "magnetic_order": "none"}, "notes_on_the_results": {"notes": ["The holes are so heavy that they may hop rather than move in bands, which the calculation assumes.", "The bands have a gap of 7.26 eV, against a gap of 7.26 eV without spin–orbit coupling.", "Within 0.3 eV of their top, the valence bands have maxima at Γ (one valley), at the zone-boundary point k = (0.5, 0, 0) (one valley, 0.03 eV lower), at Γ (one valley, 0.09 eV lower), at the zone-boundary point k = (0, 0.5, 0) (one valley, 0.12 eV lower) and further off at other points. Here k is in the reciprocal axes of the conventional cell. Valleys with a barrier of under 15 meV between them count as one. Where two bands cross, the interpolation can make the crossing look like a valley.", "The sums count the calculated bands' states within 1.2 eV of the band edges, with BoltzTraP2's limit on the Fermi function's argument (fd._FD_XMAX) set to 60. For the second set, our script finds the mean squared velocity at each energy in bins of 0.005 meV, on up to eight randomly shifted k-meshes.", "BoltzTraP2 interpolated the bands from 140 k-points that symmetry leaves distinct, and misses further points near the edges by about 2 meV. The crystal's lattice planes lie up to 9.5 Å apart, so each k-point near a band edge was put on a line of 12 across the zone, at right angles to those planes. As a check, the sums were repeated with lines of half as many, and with a Fourier series that is smoother from one line to the next, each time with other random shifts. That changes the given tables of Seebeck coefficients and conductivities by 5% or less, with a coefficient's size taken as at least 86 μV/K and at most 500. Any that it changes by over 5%, or doesn't give, is null, as is an axis's coefficient wherever its conductivity is. So is any mass or power factor that rests on one, or itself changes by over 10%, or whose best doping isn't settled.", "The highest power factor is sought among the dopings of 10¹⁷ to 10²¹ per cm³ that give the coefficient the carriers' own sign, and leave the Fermi level within 0.5 eV of the gap. At 600 and 900 K it is still rising at one of those limits."]}, "run_times": {"this_property": ["r²SCAN+SOC single point with band energies, 2 runs (32 atoms, 24 k-points): 41 s (bands at 32 k-points) and 44 s (bands at 41 k-points) on 16 vCPUs (AMD EPYC).", "r²SCAN+SOC single point with band energies (32 atoms, 24 k-points, bands at 109 k-points): 2.9 min on 16 vCPUs (Intel Xeon).", "BoltzTraP2, band interpolation and Boltzmann transport, 3 runs (32 atoms, 44 bands): from 30 s (78 irreducible k-points) to 45 s (140 irreducible k-points) on 4 vCPUs (AMD EPYC), summing to 1.9 min.", "BoltzTraP2, band interpolation and search for valleys (32 atoms, 44 bands, 37 irreducible k-points): 2 s on 4 vCPUs (Intel Xeon).", "Together these used 77 vCPU-minutes."]}}